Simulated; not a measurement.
{"formula": "CaH2", "space_group": "Pnma", "property": "relaxed structure and ground state", "method": {"name": "HSEsol", "program": "dft", "in_general": "The crystal is relaxed with density functional theory in a plane-wave PAW code, using HSEsol, a hybrid of PBEsol with a quarter of exact exchange at short range, with spin. DFT starts from a learned potential's guess (PET-MAD or PET-OMat) where that lies near the starting structure, and from the starting structure too where the guess goes far. A few collinear magnetic orders are tried wherever a moment survives, and the relaxation keeps the starting symmetry unless such an order lowers it. All this is at 0 K, for perfectly ordered crystals, without zero-point energy, spin–orbit coupling, a Hubbard U or long-range dispersion forces. Here r²SCAN relaxes each crystal first and searches its magnetic orders. HSEsol then relaxes it again on a coarser k-mesh, and its energy is corrected to the usual mesh by the change that r²SCAN shows between the two. In HSE06, where we tested it, that leaves an error of about 2 meV per atom in an insulator, and up to 20 in a metal. Where both functionals give a crystal no moments and a gap of over 0.15 eV, and r²SCAN shows that the coarser mesh displaces its structure, that is corrected in the same way.", "caveats": ["HSEsol keeps HSE06's screening length, which HSE06's authors chose partly by its agreement with 13 solids' measured band gaps, and this crystal may have been among them."]}, "structure": {"cell": {"a": 5.834, "b": 3.534, "c": 6.698}, "sites": [["Ca", "4c", 0.2392, 0.25, 0.1106], ["H", "4c", 0.3551, 0.25, 0.4278], ["H", "4c", 0.4743, 0.25, 0.8215]], "relaxed_in": "HSEsol", "starting_structure": "a measured one from the Crystallography Open Database", "before_relaxation": {"space_group": "Pnma", "cell": {"a": 5.97, "b": 3.602, "c": 6.834}, "sites": [["Ca", "4c", 0.2396, 0.25, 0.1099], ["H", "4c", 0.362, 0.25, 0.428], ["H", "4c", 0.471, 0.25, 0.828]]}}, "values": {"volume_Å3_per_atom": 11.51, "density_g_per_cm3": 2.02, "formation_energy_eV_per_atom": -0.667, "band_gap_eV": 3.9, "least_direct_gap_eV": 4.75, "magnetic_order": "none"}, "measured": ["Measured at 150 K: a = 5.970 Å, b = 3.602 Å and c = 6.834 Å (Lang et al., Journal of the American Chemical Society, 2010; COD 4103660). The relaxed volume is 6.0% smaller. In the measured cell, the relaxed fractional coordinates put every atom within 0.05 Å of its measured place."], "notes_on_the_results": {"notes": ["Relaxed CaH₂: space group Pnma, 12 atoms in the primitive cell, 11.51 Å³ per atom, 2.02 g/cm³", "Neighbours: Ca has 9 H at 2.22 to 2.58 Å. H1 has 4 Ca (2 at 2.22, 1 at 2.23 and 1 at 2.26 Å). H2 has 5 Ca (1 at 2.37, 2 at 2.47 and 2 at 2.58 Å). The shortest Ca–Ca distance is 3.46 Å.", "Formation energy: −0.667 eV per atom, from fcc Ca (space group Fm-3m) and H₂ molecules.", "Magnetism: no moments.", "r²SCAN had relaxed the crystal to 11.79 Å³ per atom.", "Band gap (HSEsol): 3.90 eV, indirect, from a point near k = (0.33, 0, 0) to a point near k = (0.43, 0.38, 0). The least direct gap is 4.75 eV, at a point near k = (0.18, 0, 0.31). On this structure r²SCAN's gap is 3.50 eV, and its least direct gap is 4.23 eV. Here k is in the reciprocal axes of the conventional cell."]}, "run_times": {"this_calculation": ["r²SCAN single point, 4 runs (12 atoms): from 4 s (45 k-points) to 10 s (280 k-points) on 4 vCPUs, summing to 30 s.", "r²SCAN relaxation (12 atoms, 60 k-points, 5 steps): 10 s on 4 vCPUs (AMD EPYC).", "HSEsol relaxation (12 atoms, 45 k-points, 6 steps): 65 s on 16 vCPUs (Intel Xeon).", "r²SCAN single point with band energies, 3 runs (12 atoms, 60 k-points): from 7 s (bands at 27 k-points) to 9 s (bands at 100 k-points) on 4 vCPUs (Intel Xeon), summing to 23 s.", "HSEsol single point with band energies (12 atoms, 54 k-points, bands at 5 k-points): 34 s on 16 vCPUs (Intel Xeon).", "Together these used 31 vCPU-minutes."]}}